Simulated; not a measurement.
{"formula": "K2AgUCl8", "space_group": "P2/m", "property": "magnetic ground state among collinear orders", "method": {"name": "r²SCAN+U (U = 1 eV on uranium)", "program": "dft", "known_error": "On oxides and halides of Ce and uranium we have tested it on only two measured magnets, which are too few to give its error."}, "notes": ["The moments are spins alone, and a site's is that within a sphere whose radius is about 0.4 of its atom's shortest bond.", "A label such as Cl2 counts that element's sites, in the structure's order.", "The values with spin–orbit coupling rest on a further run, with no atom moved and the spins started along c. All the others leave it out. A small change in an actinide's spin doesn't show that the coupling matters little.", "The moments on uranium are the spins alone, without the orbital moment, which opposes the spin and is usually as large or larger. The real moments on uranium, and their order, may be quite different, or they may vanish.", "In our tests on UO₂, CeO₂ and CeF₃, the gap in r²SCAN+U was about 1 to 3 eV too narrow (against the measured gaps in Chen and Kaltsoyannis, J. Phys. Chem. C 126, 11426, 2022; Lukens et al., Chemical Science, 2023; and Itoh et al., Journal of Luminescence, 2009).", "With spin–orbit coupling a gap in r²SCAN+U is usually too narrow, so it needn't be nearer the real one than the gap without."], "caution": "Some of these results are doubtful; see the notes after them.", "values": {"magnetic_order": "ferromagnetic", "kind_of_order_is_decided_in_this_method": false, "net_moment_μB_per_formula_unit": 1.0, "magnetisation_T": 0.029, "site_moments_μB": {"U": 1.12, "Cl2": -0.03, "Cl3": -0.04}, "with_spin_orbit": {"sizes_of_spin_moments_μB": {"U": 1.03}, "net_spin_moment_μB_per_formula_unit": 0.93}, "without_it_on_the_same_k_points": {"sizes_of_spin_moments_μB": {"U": 1.12}, "net_spin_moment_μB_per_formula_unit": 1.0}, "list_of_orders": [{"order": "spins opposed in all of the U–U pairs at 6.42 Å, none at 6.64 Å and all at 9.63 Å", "energy_meV_per_magnetic_atom": -0.4}, {"order": "spins opposed in all of the U–U pairs at 6.42 Å, none at 6.64 Å and none at 9.63 Å", "energy_meV_per_magnetic_atom": -0.3}, {"order": "spins opposed in none of the U–U pairs at 6.42 Å, all at 6.64 Å and all at 9.63 Å", "energy_meV_per_magnetic_atom": -0.3}, {"order": "spins opposed in none of the U–U pairs at 6.42 Å, all at 6.64 Å and none at 9.63 Å", "energy_meV_per_magnetic_atom": -0.3}, {"order": "parallel spins", "energy_meV_per_magnetic_atom": 0}]}, "structure": {"cell": {"a": 6.415, "b": 9.634, "c": 6.638, "beta": 96.1}, "sites": [["K", "2i", 0, 0.2303, 0], ["Ag", "1g", 0.5, 0, 0.5], ["U", "1h", 0.5, 0.5, 0.5], ["Cl", "2m", 0.2539, 0, 0.2099], ["Cl", "2n", 0.262, 0.5, 0.1649], ["Cl", "4o", 0.2781, 0.3112, 0.6331]], "relaxed_in": "r²SCAN+U (U = 1 eV on uranium)", "starting_structure": "a calculated one from the Alexandria database"}, "ground_state": {"method": "r²SCAN+U", "program": "dft", "energy_above_hull_meV_per_atom": 46}, "notes_on_the_results": {"notes": ["By their coarse meshes of k-points, the list's energies can be several meV off.", "The lowest orders that were compared lie within 1 meV per magnetic atom of each other, so in this method the crystal would order only below about 10 K, if at all, unless other pairs of spins couple more strongly.", "The magnetic order is undecided, since the lowest states are too close to rank with confidence. One of them has opposed spins and no net moment, and the values are for another.", "No state is clearly lower than this one, of those found from nine collinear starts. The list's distances and energies, per U, are from rougher runs with fewer k-points, on the structure relaxed from parallel spins. With the full k-points, and relaxed only where that promised a gain, the best other state lies 0.1 meV per U lower. That is so slight that parallel spins are shown by convention. In the rougher runs, an opposed order at −0.3 meV per U has a gap in r²SCAN+U that is 0.05 eV wider than parallel spins'. The list leaves out further states, from −0.3 up.", "The electrons with a U may settle in several states, and this is the lowest that a search found in this cell."]}}